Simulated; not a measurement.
{"formula": "Rb3BAs2", "space_group": "C2/c", "property": "electric field gradients and quadrupole couplings", "method": {"name": "r²SCAN+rVV10", "program": "dft", "known_error": "In our tests on 74 crystals, 83 quadrupole couplings of various elements lay typically 10% from the measured ones, and within 25% four times in five, though small ones can be far off."}, "notes": ["The gradients are for atoms at rest. Vzz is the tensor's principal value of largest size. A coupling is the size of eQVzz/h, for the isotope's tabulated quadrupole moment Q (Stone, IAEA, INDC(NDS)-0833, 2021). A site's number counts its element's sites in the structure's order.", "The remaining notes are on the crystal's structure and ground state.", "The gap in r²SCAN+rVV10 is typically 20 to 30% too narrow, by our tests."], "values": {"sites": {"Rb1": {"Vzz_1e21_V_per_m2": -2.71, "asymmetry": 0.66, "isotope": "87Rb", "quadrupole_coupling_size_MHz": 8.75, "highest_NQR_line_MHz": 4.68}, "Rb2": {"Vzz_1e21_V_per_m2": 3.02, "asymmetry": 0.28, "isotope": "87Rb", "quadrupole_coupling_size_MHz": 9.76, "highest_NQR_line_MHz": 4.95}, "B": {"Vzz_1e21_V_per_m2": -2.59, "asymmetry": 0.01, "isotope": "11B", "quadrupole_coupling_size_MHz": 2.54, "highest_NQR_line_MHz": 1.27}, "As": {"Vzz_1e21_V_per_m2": -2.68, "asymmetry": 0.31, "Vzz_axis": "at 20° to its shortest bond (to B)", "isotope": "75As", "quadrupole_coupling_size_MHz": 20.1, "highest_NQR_line_MHz": 10.2}}}, "structure": {"cell": {"a": 9.693, "b": 9.356, "c": 9.621, "beta": 111.25}, "sites": [["Rb", "4e", 0, 0.1502, 0.25], ["Rb", "8f", 0.2058, 0.447, 0.9833], ["B", "4e", 0, 0.7833, 0.25], ["As", "8f", 0.126, 0.2201, 0.6421]], "relaxed_in": "r²SCAN+rVV10", "starting_structure": "a calculated one from the Materials Project"}, "ground_state": {"method": "r²SCAN+rVV10", "program": "dft", "energy_above_hull_meV_per_atom": 0, "magnetic_order": "none"}, "notes_on_the_results": {"notes": ["By Löwdin's projections, As's p orbital along the axis of Vzz holds 1.25 electrons, and the two across it 1.45 each on average. These counts move charge from anions to cations, so they compare only between sites with like neighbours, and to about 0.03 electron. In our tests an imbalance of under 0.2 electron followed the gradient poorly."]}, "run_times": {"this_property": ["r²SCAN+rVV10 single point with electric field gradients (12 atoms, 96 k-points): 10 s on 16 vCPUs (AMD EPYC).", "r²SCAN+rVV10 single point (12 atoms, 96 k-points): 14 s on 16 vCPUs (AMD EPYC).", "Together these used 6.4 vCPU-minutes."]}}